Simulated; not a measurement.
{"molecule": "Mo(vtms)(CO)4", "what": "How tetracarbonyl(vinyltrimethylsilane)molybdenum ionises, takes up an electron and breaks into ions, in the gas", "formula": "C9H12MoO4Si", "ligands": {"vtms": "vinyltrimethylsilane", "CO": "carbonyl"}, "about": "Each species is calculated as one molecule in vacuum, in its lowest form found. Molecules are chosen to fill series, and some have never been made.", "series": ["The ions of M(vtms)(CO)4, in the gas", "The ions of Mo(CO)4L (L neutral), in the gas", "Ions by the loss of vtms from M(vtms)(CO)4, in the gas", "Ions by the loss of L from Mo(CO)4L (L neutral), in the gas", "Ions by the loss of CO from M(vtms)(CO)4, in the gas", "Ions by the loss of CO from Mo(CO)4L (L neutral), in the gas"], "method": {"program": "PySCF 2.15.1, with density fitting. Our own code converges most of its orbitals, by direct minimisation, moves the atoms, and does some of its sums in a faster order.", "structures": "Relaxed in ωB97X-D3(BJ) and def2-TZVP (def2-SVP on C and H past 12 atoms), with core potentials beyond Kr, and with diffuse s and p functions for an anion. Differences of its forces gave the harmonic vibrations. Hirshfeld's charges and spins rest on spherical, spin-restricted Hartree–Fock atoms in their ground configurations, with fractional fillings.", "search": "A neutral's shapes, conformers and spins were searched with the learned potential OrbMol-v2, and then with DFT. Each ion was relaxed in its likely spins, first in def2-SVP, from the neutral's structure, from forms that the potential proposed and, with up to 8 atoms, from stretched and bent ones. It's the lowest form that any start reached, even if its bonds changed. Other isomers weren't searched for, and may lie lower. For Mo(vtms)(CO)3 and Mo(vtms)(CO)3⁻, a low form with other bonds that the search had passed over was then tried in ωB97M-V. Whatever its spin, such a further form is given only if, with the shared terms, it's over 0.05 eV below the first in ωB97M-V, and below it in another functional too.", "energies": "Differences of single points on those structures, with all electrons and scalar relativity (X2C), in x2c-TZVPPall with diffuse s, p and d functions (on H, x2c-TZVPall with a diffuse s). Each electronic state is the lowest found in ωB97X-D3(BJ), and the other methods start from it. Open shells are unrestricted, and so is a singlet where that was found to lower it. The main method is ωB97M-V, whose VV10 term is added after convergence, and B2GP-PLYP is a double hybrid. Each species has the spin that is lowest in ωB97M-V, unless all three other functionals put another lower. PBE0, and r²SCAN more so, tend to spread a hole or an extra electron too widely, which makes such ions too stable. An anion counts only if it holds its electron, in ωB97M-V and at its own structure, since the energy of one that doesn't depends on the basis.", "shared_terms": "Every method's value includes the same spin–orbit shift, from two-component X2C with Boettger's screening, in a split-valence basis, with 30% exact and 70% non-collinear Slater exchange, whose spin part is scaled where a transition metal's spin would otherwise change. In tests that scaling itself lowered a state by up to 0.14 eV (2% of an ionisation energy), and which states had it isn't recorded. The shift can also miss much of a degenerate level's lowering, which matters most in small radicals of heavy metals. Adiabatic values and thresholds are for 0 K, with the same unscaled zero-point energies. Vertical ones have none. An affinity is positive where the anion lies below the neutral.", "neutrals_whose_search_was_refined_in_PBE0-D3(BJ)_in_dft": ["Mo(vtms)(CO)4", "Mo(CO)4", "SiMe3(vinyl)", "CO"]}, "checks_against_measurements": ["On 24 measured vertical ionisation energies of transition metals' compounds (d⁰ and d¹⁰ halides and oxides, metallocenes and two carbonyls), ωB97M-V is off by a mean of 0.22 eV (2.3%), which passes the limit of 5% that was set beforehand, as do its trends. It had no case like this one, so this counts as unchecked.", "On 23 measured adiabatic ionisation energies of transition metals' compounds (small oxides, carbonyls, Cp compounds and three monofluorides), ωB97M-V is off by a mean of 0.22 eV (2.9%), which passes the limit of 5% that was set beforehand, as do its trends. It had no case like this one, so this counts as unchecked.", "On 36 measured adiabatic electron affinities of transition metals' compounds (mostly oxides and carbonyls, with only two halides), ωB97M-V is off by a mean of 0.20 eV (9.8%), which passes the limit of 12% that was set beforehand, as do its trends. It had no case like this one, so this counts as unchecked.", "On 14 measured vertical detachment energies (two thirds of them of metal halides' closed-shell anions), ωB97M-V is off by a mean of 0.13 eV (2.7%), but that is too few to judge. It gave no value for 1 more. Its mean signed error is -2.0%, and its largest is 0.22 eV. Its differences between related molecules are 17% off, and 5 of the 5 that are clearly not zero have the right sign. The other methods' mean errors are PBE0-D3(BJ) 11.1% on 14, r²SCAN-D4 15.0% on 14, B2GP-PLYP-D3(BJ) 5.4% on 14, CCSD(T) 1.2% on 14.", "On 16 measured thresholds of dissociative ionisation (of halomethanes, three hydrides and three carbonyls), ωB97M-V is off by a mean of 0.25 eV (2.1%), which passes the limit of 3% that was set beforehand, as do its trends. It had no case like this one, so this counts as unchecked.", "Vertical affinities and the other thresholds have no check of their own."], "check_of_the_search": "120 of these molecules, of up to 25 atoms, were drawn at random and calculated again from other starts, with twice the search. Of 63 main-group ones, 59 kept their ionisation energies and adiabatic affinity within 0.05 eV (about 0.5% of an ionisation energy), and in 1 a value changed by over 0.2 eV or only one search found the ion. Of 57 with a transition metal, 54 kept their ionisation energies and adiabatic affinity within 0.05 eV (about 0.5% of an ionisation energy), and in none a value changed by over 0.2 eV or only one search found the ion.", "check_in_a_second_code": "Psi4 1.11 repeated ωB97M-V's single points for 56 small molecules drawn at random, from its own first guess and with no search for the electronic state. Of 99 adiabatic ionisation energies and affinities, 88 agree within 0.02 eV (about 0.2% of an ionisation energy, or 1% of an affinity), and 9 differ by over 0.1 eV. In 8 of those Psi4's total energies are the higher, as they would be if it stopped in a higher state. The median difference is 0.3 meV. ", "doubts": ["Some of these results are doubtful; see the notes after them."], "ionisation": {"vertical_ionisation_energy": {"eV": {"ωB97M-V": 7.41, "PBE0-D3(BJ)": 7.63, "r²SCAN-D4": 7.71, "B2GP-PLYP-D3(BJ)": 7.8}, "agreement": "They agree on its sign, and span 0.39 eV (5% of ωB97M-V's).", "of_which_eV": {"spin–orbit": 0.0}}, "adiabatic_ionisation_energy": {"eV": {"ωB97M-V": 7.04, "PBE0-D3(BJ)": 7.37, "r²SCAN-D4": 7.51, "B2GP-PLYP-D3(BJ)": 7.56}, "agreement": "They agree on its sign, and span 0.52 eV (7% of ωB97M-V's).", "of_which_eV": {"zero-point": -0.01, "spin–orbit": 0.0}}, "the_ion's_relaxation_from_the_neutral's_structure_in_ωB97M-V_eV": -0.36, "the_orbital_that_is_emptied_in_ωB97M-V": {"percent_on": {"Mo 4d": 66, "O 2p": 17, "C 2p": 14}, "rms_radius_Å": 1.8, "without_that_electron_it_is_a": "doublet"}}, "attachment": {"vertical_electron_affinity": {"eV": {"ωB97M-V": 0.47, "PBE0-D3(BJ)": 0.7, "r²SCAN-D4": 0.77, "B2GP-PLYP-D3(BJ)": 0.58}, "agreement": "They agree on its sign, and span 0.30 eV (64% of ωB97M-V's).", "of_which_eV": {"spin–orbit": 0.0}}, "adiabatic_electron_affinity": {"eV": {"ωB97M-V": 1.41, "PBE0-D3(BJ)": 1.63, "r²SCAN-D4": 1.74, "B2GP-PLYP-D3(BJ)": 1.54}, "agreement": "They agree on its sign, and span 0.33 eV (23% of ωB97M-V's).", "of_which_eV": {"zero-point": 0.17, "spin–orbit": 0.0}}, "anion's_vertical_detachment_energy": {"eV": {"ωB97M-V": 2.05, "PBE0-D3(BJ)": 2.17, "r²SCAN-D4": 2.2, "B2GP-PLYP-D3(BJ)": 2.12}, "agreement": "They agree on its sign, and span 0.15 eV (7% of ωB97M-V's).", "of_which_eV": {"spin–orbit": 0.0}}, "the_ion's_relaxation_from_the_neutral's_structure_in_ωB97M-V_eV": -0.77, "the_extra_electron's_orbital_in_the_relaxed_anion_in_ωB97M-V": {"percent_on": {"C 2p": 51, "Mo 4d": 22, "O 2p": 13, "beyond the free atoms' filled and partly filled shells": 6}, "rms_radius_Å": 2.3, "without_that_electron_it_is_a": "singlet"}}, "breaking": {"a_threshold_is": "The least energy that an electron has to bring, for two parts at rest in their lowest forms. An ion can appear later than that, since no barrier or rate of breaking is calculated, and attachment happens only at the molecule's resonances, which aren't calculated either. A negative threshold means that the step gives out energy. To break a bond into neutrals or an ion pair, an electron usually has to excite the molecule first, which can take several eV more than the energy given. Only the breaks that are listed were calculated, and another, such as one within a ligand or the loss of H2 or HX, may need less.", "breaks": [{"parts": [{"species": "Mo(CO)4", "name": "tetracarbonylmolybdenum", "spins": {"Mo(CO)4": "singlet"}, "notes": ["Its ions weren't calculated here."]}, {"species": "SiMe3(vinyl)", "name": "vinyltrimethylsilane", "spins": {"SiMe3(vinyl)": "singlet", "SiMe3(vinyl)⁺": "doublet"}, "in_ωB97M-V_eV": {"adiabatic ionisation energy": 9.09}, "notes": ["No form of SiMe3(vinyl)⁻ was found that holds its electron and lies less than 1 eV above SiMe3(vinyl), in ωB97X-D3(BJ) and without zero-point energy."]}], "thresholds": [{"bond dissociation energy at 0 K": "Mo(vtms)(CO)4 → Mo(CO)4 + SiMe3(vinyl)", "eV": {"ωB97M-V": 1.56, "PBE0-D3(BJ)": 1.61, "r²SCAN-D4": 1.56, "B2GP-PLYP-D3(BJ)": 1.8}, "agreement": "They agree on its sign, and span 0.24 eV (15% of ωB97M-V's).", "of_which_eV": {"zero-point": -0.17, "spin–orbit": 0.0}}, {"dissociative ionisation": "e⁻ + Mo(vtms)(CO)4 → Mo(CO)4 + SiMe3(vinyl)⁺ + 2 e⁻", "eV": {"ωB97M-V": 10.64, "PBE0-D3(BJ)": 10.51, "r²SCAN-D4": 10.33, "B2GP-PLYP-D3(BJ)": 10.95}, "agreement": "They agree on its sign, and span 0.62 eV (6% of ωB97M-V's).", "of_which_eV": {"zero-point": -0.25, "spin–orbit": 0.0}, "dissociation_energy_of_Mo(vtms)(CO)4⁺_into_these_in_ωB97M-V_eV": 3.61}]}, {"parts": [{"species": "Mo(vtms)(CO)3", "name": "tricarbonyl(vinyltrimethylsilane)molybdenum", "spins": {"Mo(vtms)(CO)3": "singlet", "Mo(vtms)(CO)3⁺": "doublet", "Mo(vtms)(CO)3⁻": "doublet"}, "in_ωB97M-V_eV": {"adiabatic ionisation energy": 6.86, "adiabatic electron affinity": 1.24}, "notes": ["Mo(vtms)(CO)3 has 1 further Mo–Si contact at a bonding distance (2.67 Å) and 1 further Mo–H contact at a bonding distance (2.13 Å)."]}, {"species": "CO", "name": "carbon monoxide", "spins": {"CO": "singlet", "CO⁺": "doublet"}, "in_ωB97M-V_eV": {"adiabatic ionisation energy": 14.21}, "notes": ["No form of CO⁻ was found that holds its electron and lies less than 1 eV above CO, in ωB97X-D3(BJ) and without zero-point energy."]}], "thresholds": [{"bond dissociation energy at 0 K": "Mo(vtms)(CO)4 → Mo(vtms)(CO)3 + CO", "eV": {"ωB97M-V": 1.15, "PBE0-D3(BJ)": 1.36, "r²SCAN-D4": 1.39, "B2GP-PLYP-D3(BJ)": 1.34}, "agreement": "They agree on its sign, and span 0.24 eV (21% of ωB97M-V's).", "of_which_eV": {"zero-point": -0.17, "spin–orbit": 0.0}}, {"dissociative ionisation": "e⁻ + Mo(vtms)(CO)4 → Mo(vtms)(CO)3⁺ + CO + 2 e⁻", "eV": {"ωB97M-V": 8.01, "PBE0-D3(BJ)": 8.52, "r²SCAN-D4": 8.67, "B2GP-PLYP-D3(BJ)": 8.71}, "of_which_eV": {"zero-point": -0.19, "spin–orbit": 0.0}}, {"dissociative ionisation": "e⁻ + Mo(vtms)(CO)4 → Mo(vtms)(CO)3 + CO⁺ + 2 e⁻", "eV": {"ωB97M-V": 15.36, "PBE0-D3(BJ)": 15.34, "r²SCAN-D4": 15.22, "B2GP-PLYP-D3(BJ)": 15.37}, "agreement": "They agree on its sign, and span 0.15 eV (1% of ωB97M-V's).", "of_which_eV": {"zero-point": -0.16, "spin–orbit": 0.0}, "dissociation_energy_of_Mo(vtms)(CO)4⁺_into_these_in_ωB97M-V_eV": 8.32}, {"dissociative attachment": "e⁻ + Mo(vtms)(CO)4 → Mo(vtms)(CO)3⁻ + CO", "eV": {"ωB97M-V": -0.1, "PBE0-D3(BJ)": -0.06, "B2GP-PLYP-D3(BJ)": -0.05}, "of_which_eV": {"zero-point": -0.26, "spin–orbit": 0.0}, "dissociation_energy_of_Mo(vtms)(CO)4⁻_into_these_in_ωB97M-V_eV": 1.32}, {"ion pair": "e⁻ + Mo(vtms)(CO)4 → Mo(vtms)(CO)3⁻ + CO⁺ + e⁻", "eV": {"ωB97M-V": 14.12, "PBE0-D3(BJ)": 13.92, "r²SCAN-D4": 13.73, "B2GP-PLYP-D3(BJ)": 13.97}, "agreement": "They agree on its sign, and span 0.39 eV (3% of ωB97M-V's).", "of_which_eV": {"zero-point": -0.26, "spin–orbit": 0.0}}]}], "notes": ["Some or all of the channels that give an ion of Mo(CO)4 are missing here, and they may need much less than those given."]}, "structures": [{"species": "Mo(vtms)(CO)4", "spin": "singlet", "in_ωB97X-D3(BJ)": {"parts": [{"part": "Mo", "count": 1, "Hirshfeld_charge_e": 0.26}, {"part": "vtms", "count": 1, "distances_Å": {"Mo–C": [2.405, 2.444]}, "Hirshfeld_charge_e": 0.07}, {"part": "CO", "count": 1, "distances_Å": {"Mo–C": 1.995}, "Hirshfeld_charge_e": -0.1}, {"part": "CO", "count": 1, "distances_Å": {"Mo–C": 1.938}, "Hirshfeld_charge_e": -0.14}, {"part": "CO", "count": 2, "distances_Å": {"Mo–C": 2.05}, "Hirshfeld_charge_e": -0.05}], "angles_degrees": {"C–Mo–C": [85, 86, 87, 90, 169], "C–Mo–vtms": [93, 96, 173]}, "zero_point_energy_eV": 5.279, "atoms_Å": "Mo 0.000 0.000 0.000; C -0.161 0.110 2.436; C -0.727 -1.083 2.021; Si 0.349 -2.607 1.873; C 1.833 -2.099 0.820; C 0.994 -3.128 3.548; C -0.570 -4.026 1.085; H -0.773 0.976 2.708; H 0.877 0.142 2.785; H -1.819 -1.148 1.978; H 2.525 -1.443 1.367; H 2.389 -3.008 0.544; H 1.621 -1.636 -0.174; H 0.169 -3.450 4.204; H 1.699 -3.970 3.454; H 1.519 -2.300 4.049; H -1.485 -4.257 1.655; H -0.863 -3.825 0.045; H 0.060 -4.930 1.090; C 0.567 0.282 -1.892; O 0.877 0.460 -2.984; C -1.332 1.396 -0.187; O -2.131 2.223 -0.284; C 1.330 1.481 0.488; O 2.022 2.363 0.718; C -1.408 -1.257 -0.782; O -2.243 -1.859 -1.281"}}, {"species": "Mo(vtms)(CO)4⁺", "spin": "doublet", "⟨S²⟩_in_ωB97M-V": 0.75, "spins_relaxed": ["doublet", "quartet"], "starts_relaxed": {"by the learned potential": 35, "by DFT": 4}, "in_ωB97X-D3(BJ)": {"parts": [{"part": "Mo", "count": 1, "Hirshfeld_charge_e": 0.39, "Hirshfeld_spin": 0.71}, {"part": "vtms", "count": 1, "distances_Å": {"Mo–C": [2.427, 2.544]}, "Hirshfeld_charge_e": 0.35, "Hirshfeld_spin": 0.06}, {"part": "CO", "count": 1, "distances_Å": {"Mo–C": 2.086}, "Hirshfeld_charge_e": 0.1}, {"part": "CO", "count": 1, "distances_Å": {"Mo–C": 2.021}, "Hirshfeld_charge_e": 0.06}, {"part": "CO", "count": 2, "distances_Å": {"Mo–C": 2.074}, "Hirshfeld_charge_e": 0.05, "Hirshfeld_spin": 0.01}], "angles_degrees": {"C–Mo–C": [86, 87, 91, 93, 177], "C–Mo–vtms": [90, 93, 179]}, "zero_point_energy_eV": 5.268, "atoms_Å": "Mo 0.000 0.000 0.000; C -0.499 0.108 2.493; C -0.893 -1.100 1.970; Si 0.300 -2.572 1.851; C 1.695 -2.089 0.640; C 1.095 -2.863 3.501; C -0.608 -4.056 1.206; H -1.211 0.916 2.696; H 0.498 0.236 2.928; H -1.966 -1.250 1.794; H 2.482 -1.476 1.097; H 2.158 -3.057 0.381; H 1.477 -1.712 -0.392; H 0.341 -3.161 4.246; H 1.840 -3.672 3.432; H 1.608 -1.964 3.877; H -1.462 -4.298 1.857; H -0.989 -3.926 0.182; H 0.062 -4.931 1.203; C 0.586 0.407 -1.961; O 0.870 0.649 -3.027; C -1.212 1.612 -0.130; O -1.884 2.525 -0.185; C 1.438 1.296 0.743; O 2.206 2.033 1.132; C -1.404 -1.278 -0.849; O -2.178 -1.940 -1.345"}}, {"species": "Mo(vtms)(CO)4⁻", "spin": "doublet", "⟨S²⟩_in_ωB97M-V": 0.76, "spins_relaxed": ["doublet", "quartet"], "starts_relaxed": {"by the learned potential": 29, "by DFT": 4}, "in_ωB97X-D3(BJ)": {"parts": [{"part": "Mo", "count": 1, "Hirshfeld_charge_e": 0.23, "Hirshfeld_spin": 0.28}, {"part": "vtms", "count": 1, "distances_Å": {"Mo–C": [2.291, 2.326]}, "Hirshfeld_charge_e": -0.38, "Hirshfeld_spin": 0.3}, {"part": "CO", "count": 1, "distances_Å": {"Mo–C": 1.991}, "Hirshfeld_charge_e": -0.25, "Hirshfeld_spin": 0.23}, {"part": "CO", "count": 2, "distances_Å": {"Mo–C": 2.03}, "Hirshfeld_charge_e": -0.18, "Hirshfeld_spin": 0.12}, {"part": "CO", "count": 1, "distances_Å": {"Mo–C": 1.94}, "Hirshfeld_charge_e": -0.23, "Hirshfeld_spin": -0.03}], "angles_degrees": {"C–Mo–C": [87, 88, 91, 92, 94, 175], "C–Mo–vtms": [90, 94, 98, 168]}, "zero_point_energy_eV": 5.113, "atoms_Å": "Mo 0.000 0.000 0.000; C 0.354 1.747 1.494; C 1.161 0.632 1.871; Si 0.811 -0.465 3.309; C 0.724 -2.298 2.894; C -0.752 0.042 4.224; C 2.235 -0.294 4.546; H -0.567 1.968 2.044; H 0.820 2.625 1.035; H 2.227 0.710 1.615; H 1.614 -2.600 2.319; H 0.682 -2.909 3.813; H -0.158 -2.527 2.276; H -0.668 1.085 4.574; H -0.888 -0.602 5.110; H -1.657 -0.040 3.606; H 3.191 -0.590 4.081; H 2.336 0.751 4.882; H 2.082 -0.930 5.436; C -0.473 -1.382 -1.353; O -0.777 -2.159 -2.166; C 1.729 0.317 -1.016; O 2.692 0.490 -1.633; C -0.893 1.439 -0.948; O -1.422 2.315 -1.500; C -1.717 -0.494 0.946; O -2.749 -0.793 1.383"}}], "notes_on_the_results": {"doubts": ["ωB97M-V lies 0.51 eV outside the other functionals' range for e⁻ + Mo(vtms)(CO)4 → Mo(vtms)(CO)3⁺ + CO + 2 e⁻ (and over 0.3 eV for the adiabatic ionisation energy), so the main value is unsure. In smaller compounds of transition metals where it did so, CCSD(T) usually lay towards the others.", "Mo(vtms)(CO)4 keeps 1 imaginary mode, of up to 189i cm⁻¹, which pushing the atoms that way didn't remove.", "Mo(vtms)(CO)4⁺ keeps 3 imaginary modes, of up to 417i cm⁻¹, which pushing the atoms that way didn't remove."]}, "run_times": ["ωB97X-D3(BJ) relaxations of a neutral species, with its vibrations, and its single points in four functionals and with spin–orbit coupling, and its ions at that structure, its Hartree–Fock orbitals and its dipole in small fields, in PySCF, 2 runs (25 to 27 atoms): 4,100 to 5,832 s each on 16 vCPUs (AMD EPYC).", "search over the ions' shapes, conformers and spins, with the learned potential OrbMol-v2, 3 runs (18 to 27 atoms): 129 to 389 s each on 4 vCPUs (AMD EPYC).", "ωB97X-D3(BJ) relaxations of a cation, with its vibrations, and its single points in four functionals and with spin–orbit coupling, in PySCF, 2 runs (25 to 27 atoms): 2,814 to 5,921 s each on 16 vCPUs (AMD EPYC).", "ωB97X-D3(BJ) relaxations of an anion, with its vibrations, and its single points in four functionals and with spin–orbit coupling, in PySCF, 3 runs (25 to 27 atoms): 1,815 to 10,241 s each on 16 vCPUs (AMD EPYC, Intel Xeon).", "ωB97X-D3(BJ) relaxations of a neutral species, with its vibrations, and its single points in four functionals and with spin–orbit coupling, in PySCF (9 atoms): 640 s on 8 vCPUs (AMD EPYC).", "ωB97X-D3(BJ) relaxations of a neutral species, with its vibrations, and its single points in four functionals and with spin–orbit coupling, and its ions at that structure, its Hartree–Fock orbitals and its dipole in small fields, in PySCF (18 atoms): 507 s on 8 vCPUs (AMD EPYC).", "ωB97X-D3(BJ) relaxations of a cation, with its vibrations, and its single points in four functionals and with spin–orbit coupling, in PySCF (18 atoms): 427 s on 8 vCPUs (Intel Xeon).", "ωB97X-D3(BJ) relaxations of an anion, in PySCF (18 atoms): 244 s on 8 vCPUs (AMD EPYC).", "search over shapes, conformers and spins, with the learned potential OrbMol-v2 (25 atoms): 206 s on 4 vCPUs (AMD EPYC).", "ωB97X-D3(BJ) relaxations of a neutral species, with a single point in ωB97M-V, in PySCF (25 atoms): 225 s on 16 vCPUs (AMD EPYC).", "ωB97X-D3(BJ) relaxations of a neutral species, with its vibrations, and its single points in four functionals and with spin–orbit coupling, and its ions at that structure, its Hartree–Fock orbitals and its dipole in small fields, in PySCF (2 atoms): 21 s on 4 vCPUs (AMD EPYC).", "ωB97X-D3(BJ) relaxations of a cation, with its vibrations, and its single points in four functionals and with spin–orbit coupling, in PySCF (2 atoms): 26 s on 4 vCPUs (AMD EPYC).", "ωB97X-D3(BJ) relaxations of an anion, in PySCF (2 atoms): 14 s on 4 vCPUs (AMD EPYC)."]}